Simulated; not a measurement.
{"formula": "TiCu6Zn6", "space_group": "Immm", "property": "magnetic ground state among collinear orders", "method": {"name": "r²SCAN", "program": "dft", "known_error": "On metals with no moment on V to Ni or in an f shell in our tests, it told rightly whether a magnet has a net moment or is an antiferromagnet in 4 of 7, gave moments to 7 of 18 that have no magnetic order, and made weak magnets' moments several times too large. Its competing phases and elements may have used any of our builds. Put on one zero, their energies agreed within 0.13 meV per atom in nine of ten, but about one magnetic run in fifty ended in another state."}, "notes": ["The moments are spins alone, and a site's is that within a sphere whose radius is about 0.4 of its atom's shortest bond.", "r²SCAN can give a metal moments that are too large, or that the real one lacks, and can choose the wrong order."], "caution": "Some of these results are doubtful; see the notes after them.", "values": {"magnetic_order": "antiferromagnetic", "kind_of_order_is_decided_in_this_method": true, "net_moment_μB_per_formula_unit": 0.0, "site_moments_μB": {"Ti": [1.13, -1.13]}, "list_of_orders": [{"order": "the ground state's order (spins opposed in none of the Ti–Ti pairs at 4.82 Å and all at 6.44 Å)", "energy_meV_per_magnetic_atom": -34}, {"order": "spins opposed in all of the Ti–Ti pairs at 4.82 Å and half at 6.44 Å", "energy_meV_per_magnetic_atom": -24}, {"order": "parallel spins", "energy_meV_per_magnetic_atom": 0}, {"order": "spins opposed in none of the Ti–Ti pairs at 4.82 Å and half at 6.44 Å", "energy_meV_per_magnetic_atom": 10.3}]}, "structure": {"cell": {"a": 4.832, "b": 8.361, "c": 8.522}, "sites": [["Ti", "2a", 0, 0, 0], ["Cu", "4h", 0, 0.2716, 0.5], ["Cu", "8k", 0.25, 0.25, 0.25], ["Zn", "4g", 0, 0.3391, 0], ["Zn", "4i", 0, 0, 0.3447], ["Zn", "4j", 0.5, 0, 0.1873]], "relaxed_in": "r²SCAN", "starting_structure": "a calculated one from the Alexandria database"}, "ground_state": {"method": "r²SCAN", "program": "dft", "energy_above_hull_meV_per_atom": 50}, "notes_on_the_results": {"notes": ["By their coarse meshes of k-points, the list's energies can be several meV off.", "Spins are parallel out to 4.83 Å, and opposed in all of the Ti–Ti pairs at 6.44 Å and in none at 8.36 Å. The spins form alternating (001) layers, 4.3 Å apart.", "This is the lowest state found from five collinear starts. The list's distances and energies, per Ti, are from rougher runs with fewer k-points, on the structure relaxed from parallel spins. With the two compared states relaxed and with the full k-points, this state lies 23 meV per Ti below parallel spins. The list leaves out the state without moments, which lies at +48."]}}